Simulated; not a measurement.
{"formula": "TaCoAu", "space_group": "I4mm", "property": "Bader charges", "method": {"name": "r²SCAN, with Bader's analysis of the density", "program": "our DFT code", "known_error": "In our tests on over 100 crystals, our DFT code's and VASP's mean charges of an element differed by 0.01 e in the median, and by about 0.3 e at most, in perchlorates, where our DFT code's match a calculation with all the electrons."}, "notes": ["A Bader charge is not an oxidation state: in a salt it's usually smaller, and in an alloy it also counts how the atoms share the space.", "Our own script averages the atoms' charges, and gives any maximum of the density on a bond between two like atoms of a non-metal or metalloid to those atoms.", "Electrons between the atoms, as in an electride, count as an atom's unless the density has a maximum there.", "The values leave out spin–orbit coupling.", "The remaining notes are on the crystal's structure and ground state.", "r²SCAN puts the magnetic metals Cr, Fe and Co too low in energy beside many of their compounds, so one that has been made can seem unstable, most of all where that element is among its competing phases.", "r²SCAN can give a metal moments that are too large, or that the real one lacks, and can choose the wrong order."], "caution": "The crystal's structure or ground state is in some doubt; see the notes after the results.", "values": {"mean_charges_e": {"Ta": 1.37, "Co": -0.34, "Au": -1.02}, "mean_basin_volumes_Å3": {"Ta": 13.4, "Co": 12.8, "Au": 19.3}}, "structure": {"cell": {"a": 3.257, "c": 8.584}, "sites": [["Ta", "2a", 0, 0, 0], ["Co", "2a", 0, 0, 0.3576], ["Au", "2a", 0, 0, 0.6837]], "relaxed_in": "r²SCAN", "starting_structure": "a calculated one from the Alexandria database"}, "ground_state": {"method": "r²SCAN", "program": "our DFT code", "energy_above_hull_meV_per_atom": 43, "magnetic_order": "antiferromagnetic"}, "notes_on_the_results": {"notes": ["The remaining notes are on the crystal's structure and ground state.", "In its magnetic order, a distortion strains the crystal by up to 2.1%, which is averaged out in the structure that is given."]}, "run_times": {"this_property": ["Our DFT code, r²SCAN single point with Bader charges (6 atoms, 972 k-points, spin-polarised): 35 s on 16 vCPUs (AMD EPYC)."]}}